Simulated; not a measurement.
{"formula": "BaCu2InSe4", "space_group": "I-42m", "property": "relaxed structure and formation energy", "method": {"name": "r²SCAN+rVV10", "program": "dft", "known_error": "On compounds with a large volume per atom in our tests, it missed measured formation enthalpies by 0.06 eV per atom and volumes by 1.7% on average. Its competing phases and elements may have used any of our builds. Put on one zero, their energies agreed within 0.13 meV per atom in nine of ten, but about one magnetic run in fifty ended in another state."}, "notes": ["A learned potential took the relaxation's first steps, and DFT finished it. No distortion of lower symmetry was looked for, except any that an order of spins or orbitals brings, so the crystal may be unstable against one.", "The hull is built from a list of measured and predicted phases of these elements, in the same method. Most of those were relaxed by a learned potential and then loosely by DFT, which in a few left the potential's cell as it was.", "In our tests the cohesive energies of 22 transition metals missed by 0.4 eV per atom on average, and a compound carries its elements' errors in proportion.", "The states at the Fermi level are averaged over about 0.1 eV.", "The formation energy is relative to bcc Ba, fcc Cu, fcc In and trigonal Se.", "Our list of phases has no other structure of this formula, so none was compared."], "structure": {"cell": {"a": 6.855, "c": 8.478}, "sites": [["Ba", "2a", 0, 0, 0], ["Cu", "4d", 0, 0.5, 0.25], ["In", "2b", 0, 0, 0.5], ["Se", "8i", 0.2111, 0.2111, 0.3115]], "relaxed_in": "r²SCAN+rVV10", "before_relaxation": {"source": "a calculated one from the Alexandria database", "space_group": "I-42m", "cell": {"a": 6.92, "c": 8.736}, "sites": [["Ba", "2a", 0, 0, 0], ["Cu", "4d", 0, 0.5, 0.25], ["In", "2b", 0, 0, 0.5], ["Se", "8i", 0.2104, 0.2104, 0.3113]]}}, "values": {"formation_energy_eV_per_atom": -0.851, "energy_above_hull_meV_per_atom": 84, "cohesive_energy_eV_per_atom": 3.84, "band_gap_eV": 0.0, "states_at_fermi_level_per_eV_per_atom": 0.48, "unenhanced_sommerfeld_coefficient_mJ_per_K2_per_mol_of_atoms": 1.12, "density_g_per_cm3": 5.79, "volume_Å3_per_atom": 24.9, "magnetic_order": "none", "dimensions_of_bonding": 3, "is_polar": false, "nearest_neighbours_Å": {"Cu–Se": 2.51, "In–Se": 2.6, "Ba–Se": 3.22}, "neighbours": {"Ba": "8 Se (4 at 3.22 and 4 at 3.34 Å) [distorted BaSe₈ triangular dodecahedron]", "Cu": "4 Se at 2.51 Å [CuSe₄, with angles of 92 and 156°]", "In": "4 Se at 2.60 Å [InSe₄ tetrahedron, angles 104 to 112°]", "Se": "2 Cu at 2.51 Å, 1 In at 2.60 Å and 2 Ba at 3.22 and 3.34 Å"}, "lowest_mixture_of_other_formulas": [{"formula": "Ba2In2Se5", "space_group": "Pbca", "share_of_atoms": 0.562, "formation_energy_eV_per_atom": -1.519, "structure_is_from": "the Materials Project"}, {"formula": "Cu3Se2", "space_group": "P-42_1m", "share_of_atoms": 0.312, "formation_energy_eV_per_atom": -0.182, "structure_is_from": "the Materials Project"}, {"formula": "CuSe", "space_group": "P-3m1", "share_of_atoms": 0.125, "formation_energy_eV_per_atom": -0.189, "structure_is_from": "our own calculations"}], "energy_above_that_mixture_meV_per_atom": 84}, "notes_on_the_results": {"notes": ["Through its 8 Se, Ba shares edges with 8 Cu and 2 In, and corners with 8 Ba and 4 In. Through its 4 Se, Cu shares edges with 4 Ba, and corners with 4 Cu (Cu–Se–Cu 150°) and 4 In. Through its 4 Se, In shares edges with 2 Ba, and corners with 4 Ba and 8 Cu.", "Weak moments appear on a coarse mesh of k-points, but not on the finest."]}, "run_times": {"relaxation_and_ground_state": ["The learned potential PET-MAD, first guess at the structure, which DFT may not use (8 atoms): 9 s on 4 vCPUs (Intel Xeon).", "r²SCAN+rVV10 single point, 6 runs (8 atoms): from 12 s (192 k-points, light settings) to 31 s (192 k-points, spin-polarised, light settings) on 4 vCPUs (AMD EPYC), summing to 2.2 min.", "r²SCAN+rVV10 single point, 6 runs (spin-polarised): from 13 s (16 atoms, 96 k-points, light settings) to 21 s (8 atoms, 432 k-points) on 16 vCPUs (AMD EPYC), summing to 1.7 min.", "r²SCAN+rVV10 relaxation (8 atoms, 192 k-points, spin-polarised, 5 steps): 21 s on 16 vCPUs (AMD EPYC).", "r²SCAN+rVV10 single point with band energies (8 atoms, 6×6×6 k-mesh, bands at 106 k-points): 12 s on 16 vCPUs (AMD EPYC).", "Together these used 46 vCPU-minutes."]}}